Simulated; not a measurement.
{"formula": "BaIrSi2", "space_group": "R-3m", "property": "Mössbauer parameters", "of": {"nucleus": "193Ir"}, "method": {"name": "r²SCAN", "program": "dft", "known_error": "These runs use's own PAW data, which differ from the ground state's."}, "notes": ["Spin–orbit coupling is left out, which can move the gradients at and beside Ir. In our tests it moved some heavy elements' by next to nothing, and Bi's in Bi₂Se₃ by over half."], "structure": {"cell": {"a": 4.1, "c": 17.939}, "sites": [["Ba", "3a", 0, 0, 0], ["Ir", "3b", 0, 0, 0.5], ["Si", "6c", 0, 0, 0.2022]], "relaxed_in": "r²SCAN", "starting_structure": "a calculated one from the Alexandria database"}, "values": {"sites": {"Ir": {"isomer_shift_mm_per_s": 0.7, "quadrupole_splitting_mm_per_s": 3.85, "Vzz_1e21_V_per_m2": 25.0, "asymmetry": 0, "Vzz_axis": "along c"}}}, "ground_state": {"method": "r²SCAN", "program": "dft", "energy_above_hull_meV_per_atom": 71, "magnetic_order": "none"}, "notes_on_the_results": {"notes": ["The parameters are for atoms at rest. Velocities are for the γ ray of 73 keV. The splitting has the sign of eQVzz, for the ground level's tabulated quadrupole moment Q of +751 mb (Stone, IAEA, INDC(NDS)-0833, 2021).", "By Löwdin's projections in the DFT code, Ir's d orbitals hold 8.12 electrons, and dxy + dx²−y² − (dxz + dyz)/2 − dz² is −0.15, with z along the axis of Vzz. These counts move charge from anions to cations, so they compare only between sites with like neighbours, and to about 0.03 electron. A positive imbalance makes Vzz more positive, but uneven p orbitals, which aren't counted, often outweigh it.", "The isomer shift is against Ir metal, from the density at the nucleus by a straight line that is fitted to the measured shifts of 7 sites. So few sites make the known error itself unsure, and five of them are complex ions, which we calculated in salts of our own choice.", "The remaining notes are on the crystal's structure and ground state.", "Another structure of this formula, one from OQMD in space group C222_1, lies 45 meV per atom below the crystal."]}, "run_times": {"this_property": ["r²SCAN single point with electric field gradients (4 atoms, 12,544 k-points): 3.8 min on 4 vCPUs (Intel Xeon).", "r²SCAN single point with electric field gradients on a coarser k-mesh as a check (4 atoms, 5,324 k-points): 88 s on 4 vCPUs (Intel Xeon).", "r²SCAN single point (4 atoms, 2,560 k-points): 22 s on 4 vCPUs (Intel Xeon).", "Together these used 22 vCPU-minutes."]}}